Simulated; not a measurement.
{"material": "amorphous SrO on monolayer MoSe₂", "family": "amorphous insulators on monolayer channels", "design": {"channel": "MoSe2", "host": "Sr", "guest": null, "share": 0.4, "nitrogen": 0}, "what": "one periodic stack of partly crystallised SrO and monolayer MoSe₂, with two interfaces", "formula": "Mo12Sr60H8O64Se24", "method": "A stack is periodic, with one perfect trigonal prismatic sheet of 12 formula units between the two faces of a film of the insulator. The film was melted and quenched alone by the learned potential PET-MAD, with every mass set to 25 u, and four hydrogens on each face, which extra anions balance (two H₂O in an oxide). Restraints kept it within 21 Å, the anions apart, and each hydrogen on an anion near its face. That potential, with D3's dispersion, laid the sheet on the film and set the stack's height. Then r²SCAN+rVV10 relaxed its atoms for up to about eight steps at Γ, and r²SCAN at one other k-point lined up the sheet and the film's middle by the potentials at their atoms. The insulator's edges are medians over 6 cells of the glass alone, which PET-MAD quenched and r²SCAN relaxed. They are from PBE0 with 1/ε∞ of exact exchange, in one snapshot of PET-MAD's zero-point and 300 K vibrations. The sheet is cut from the 2H crystal, as r²SCAN+rVV10 relaxes that. Its edges are the free sheet's in HSE06, each moved as spin–orbit coupling moves r²SCAN's. The code is our DFT code, but for the crystal, the spin–orbit shifts and the glass's ε∞, which are VASP's.", "check_against_measurements": {"summary": "This method failed its check, against 20 barriers for holes by photoemission on MoS₂ and WS₂ of one or more layers. A change of insulator was 1.31 eV off (root mean square), where 0.5 was allowed and predicting no change gives 1.28. The values were 1.0 eV off, and the worst, one each of TiO₂ and ZnO, 2.5 eV. Three changes of channel on silica were 0.95 eV off, against 0.57. Six conduction edges by internal photoemission were from 0.4 eV too low to 1.4 eV too high. These figures are from before hydrogen was tethered to the anions in the melt. The channel's gap, which the barrier for electrons subtracts, is unchecked, as are the density, the permittivity and the bonds.", "properties": {}}, "caveats": ["The barriers rest on the dipoles of the film's faces, which the potential and the assumed amount of hydrogen set, and the standard errors leave that out. The potential feels no long-range field, and nothing keeps a film unpolarised. So a stack's barriers are for the film's middle, between faces whose own can differ by 2 eV. An insulator that is grown on a sheet may meet it quite differently, and its screening of the sheet's gap isn't included.", "A stack has a gap if r²SCAN gives it over 0.3 eV at its one k-point. The others are averaged in, and the mean is unsound if they are the majority.", "By our own rule, a cell is partly crystallised if its cations' strongest Bragg peak is over half a perfect crystal's. Glassy ones have 0.15 to 0.4 of it, and some lie between.", "The hybrid's gaps of these glasses can miss those of real films by about 2 eV either way. Silica's is 9.9 eV against a measured 8.9 (Afanas'ev and Stesmans, 2000).", "The quick quench leaves defects in some films, such as molecules of water, or silicon with under four anions."], "caution": "Some of these results are doubtful; see the notes after them.", "this_stack": {"electron_barrier_ev": 1.978, "hole_barrier_ev": 0.348, "r2scan_gap_at_one_k_point_ev": 0.66}, "mean_of_all_stacks": {"electron_barrier_ev": 2.133, "hole_barrier_ev": 0.194, "percent_with_a_gap": 53.333}, "partly_crystallised": true, "strongest_bragg_peak_of_the_cations": 0.98, "closest_pair_across_without_hydrogen": {"atoms": "Se–O", "angstrom": 3.09}, "hydrogens_on_no_anion": 0, "oxygens_with_two_or_more_hydrogens": 0, "quench_ps": 15.6, "structure_from_learned_potential": {"lattice_angstrom": [[11.46, 0.0, 0.0], [-5.73, 9.924, 0.0], [0.0, 0.0, 28.63]], "sites_fractional": [["Mo", 0.1671, 0.66, 0.0544], ["Se", 0.8342, 0.3297, 0.998], ["Se", 0.8348, 0.3289, 0.1128], ["Mo", 0.3342, 0.994, 0.0538], ["Se", 0.0011, 0.662, 0.9968], ["Se", 0.0019, 0.6618, 0.113], ["Mo", 0.1662, 0.1604, 0.0531], ["Se", 0.8349, 0.8274, 0.9988], ["Se", 0.8338, 0.8262, 0.1127], ["Mo", 0.3336, 0.496, 0.0526], ["Se", 0.9956, 0.1597, 0.9978], ["Se", 0.0025, 0.1622, 0.1121], ["Mo", 0.5005, 0.8277, 0.0541], ["Se", 0.166, 0.4942, 0.9952], ["Se", 0.1693, 0.4946, 0.1122], ["Mo", 0.5006, 0.3261, 0.0531], ["Se", 0.1671, 0.9932, 0.9957], ["Se", 0.1687, 0.9971, 0.1118], ["Mo", 0.6657, 0.6604, 0.0549], ["Se", 0.3341, 0.3275, 0.995], ["Se", 0.3339, 0.3287, 0.1085], ["Mo", 0.8327, 0.9938, 0.0558], ["Se", 0.5027, 0.6635, 0.9955], ["Se", 0.4984, 0.66, 0.1116], ["Mo", 0.6678, 0.1607, 0.0552], ["Se", 0.3333, 0.8269, 0.9962], ["Se", 0.3333, 0.8269, 0.1115], ["Mo", 0.8346, 0.4959, 0.0551], ["Se", 0.5025, 0.1593, 0.996], ["Se", 0.4999, 0.1616, 0.112], ["Mo", 0.0025, 0.8282, 0.0551], ["Se", 0.667, 0.4952, 0.9974], ["Se", 0.6646, 0.492, 0.1121], ["Mo", 0.0019, 0.3296, 0.0548], ["Se", 0.6676, 0.9944, 0.9971], ["Se", 0.666, 0.9932, 0.1133], ["Sr", 0.2134, 0.0851, 0.5542], ["O", 0.5393, 0.0848, 0.4103], ["O", 0.4207, 0.5092, 0.31], ["O", 0.4238, 0.876, 0.3058], ["O", 0.2204, 0.4239, 0.4096], ["O", 0.8827, 0.4197, 0.4039], ["O", 0.9934, 0.968, 0.8056], ["Sr", 0.9699, 0.2961, 0.345], ["Sr", 0.3259, 0.9739, 0.6548], ["O", 0.4387, 0.5299, 0.6069], ["Sr", 0.1024, 0.5286, 0.4514], ["Sr", 0.1048, 0.1934, 0.7537], ["Sr", 0.5472, 0.4368, 0.2592], ["O", 0.5466, 0.7509, 0.7069], ["O", 0.4453, 0.1973, 0.3034], ["O", 0.3129, 0.9625, 0.8059], ["O", 0.1085, 0.1994, 0.894], ["Sr", 0.6593, 0.9735, 0.6547], ["O", 0.661, 0.9749, 0.5068], ["Sr", 0.7671, 0.1941, 0.4515], ["Sr", 0.326, 0.3076, 0.3594], ["O", 0.6579, 0.6378, 0.8064], ["O", 0.9904, 0.9743, 0.5072], ["Sr", 0.3264, 0.9783, 0.3579], ["Sr", 0.5418, 0.0794, 0.8676], ["O", 0.7853, 0.5343, 0.894], ["Sr", 0.8851, 0.0831, 0.8546], ["Sr", 0.3272, 0.6412, 0.655], ["Sr", 0.7668, 0.1916, 0.7555], ["O", 0.1301, 0.5466, 0.3022], ["Sr", 0.8685, 0.7447, 0.8509], ["O", 0.2175, 0.751, 0.7064], ["Sr", 0.5487, 0.0852, 0.5544], ["O", 0.0037, 0.3159, 0.8075], ["O", 0.1035, 0.5287, 0.607], ["O", 0.8836, 0.0862, 0.7067], ["O", 0.8838, 0.0899, 0.4057], ["O", 0.7568, 0.5413, 0.309], ["Sr", 0.4361, 0.5315, 0.4561], ["Sr", 0.9947, 0.9851, 0.3526], ["O", 0.4359, 0.1991, 0.8892], ["O", 0.5466, 0.417, 0.4103], ["O", 0.5473, 0.4158, 0.7073], ["Sr", 0.3321, 0.645, 0.3538], ["O", 0.6609, 0.3078, 0.5076], ["O", 0.2158, 0.4178, 0.7065], ["Sr", 0.218, 0.4127, 0.2625], ["Sr", 0.9927, 0.9732, 0.6544], ["Sr", 0.1053, 0.5307, 0.7541], ["O", 0.2184, 0.0873, 0.7072], ["O", 0.7732, 0.8627, 0.8932], ["Sr", 0.4374, 0.8644, 0.4544], ["O", 0.2141, 0.0842, 0.4079], ["Sr", 0.6591, 0.3065, 0.6547], ["O", 0.8841, 0.7491, 0.4093], ["O", 0.5473, 0.0848, 0.7082], ["Sr", 0.8818, 0.4178, 0.5539], ["Sr", 0.1008, 0.8603, 0.4537], ["O", 0.1243, 0.2134, 0.3097], ["O", 0.0039, 0.9694, 0.2122], ["Sr", 0.5517, 0.7691, 0.8562], ["O", 0.9913, 0.3069, 0.5068], ["O", 0.7702, 0.863, 0.6075], ["O", 0.4385, 0.1964, 0.607], ["O", 0.3179, 0.6295, 0.8102], ["O", 0.8805, 0.7492, 0.7058], ["Sr", 0.8551, 0.7723, 0.2568], ["O", 0.7694, 0.5288, 0.6072], ["Sr", 0.9928, 0.3072, 0.6549], ["O", 0.6693, 0.3162, 0.8042], ["Sr", 0.5554, 0.406, 0.8573], ["Sr", 0.6533, 0.6425, 0.3565], ["O", 0.7412, 0.1819, 0.3121], ["O", 0.2156, 0.7536, 0.4069], ["O", 0.3276, 0.3141, 0.2181], ["Sr", 0.214, 0.4191, 0.5546], ["Sr", 0.2145, 0.751, 0.5541], ["O", 0.4394, 0.8643, 0.6072], ["Sr", 0.4407, 0.8679, 0.7561], ["Sr", 0.8811, 0.0858, 0.5541], ["Sr", 0.5488, 0.4192, 0.5547], ["Sr", 0.9808, 0.6347, 0.3492], ["Sr", 0.7698, 0.8631, 0.7538], ["Sr", 0.4379, 0.1974, 0.4564], ["O", 0.4325, 0.8545, 0.8911], ["Sr", 0.7687, 0.5275, 0.7529], ["Sr", 0.6613, 0.3144, 0.3531], ["Sr", 0.3272, 0.3073, 0.655], ["O", 0.1034, 0.8631, 0.6073], ["O", 0.9984, 0.6415, 0.8089], ["Sr", 0.8731, 0.4114, 0.8512], ["Sr", 0.6606, 0.9633, 0.3487], ["Sr", 0.1046, 0.8626, 0.7555], ["Sr", 0.548, 0.0832, 0.2605], ["O", 0.5445, 0.7527, 0.4082], ["O", 0.7694, 0.1948, 0.6074], ["O", 0.3348, 0.9776, 0.2144], ["Sr", 0.7713, 0.5304, 0.4541], ["Sr", 0.1009, 0.2005, 0.4535], ["Sr", 0.2124, 0.0873, 0.254], ["Sr", 0.8813, 0.752, 0.5541], ["O", 0.992, 0.6394, 0.5076], ["Sr", 0.6593, 0.6407, 0.6544], ["Sr", 0.5491, 0.7532, 0.5544], ["Sr", 0.9931, 0.6406, 0.6543], ["Sr", 0.2321, 0.7595, 0.8546], ["O", 0.1037, 0.8587, 0.3026], ["Sr", 0.4402, 0.53, 0.7557], ["O", 0.7785, 0.856, 0.3179], ["O", 0.6646, 0.6284, 0.2101], ["Sr", 0.2287, 0.0968, 0.857], ["O", 0.7826, 0.1991, 0.8939], ["O", 0.1032, 0.1953, 0.6072], ["Sr", 0.7726, 0.8651, 0.453], ["O", 0.8827, 0.4183, 0.7066], ["O", 0.6655, 0.9721, 0.8029], ["Sr", 0.4393, 0.1935, 0.7573], ["Sr", 0.2108, 0.4085, 0.8516], ["Sr", 0.2203, 0.7648, 0.2595], ["O", 0.3267, 0.6417, 0.5083], ["O", 0.6608, 0.6428, 0.5076], ["O", 0.3248, 0.9732, 0.5086], ["O", 0.3248, 0.3079, 0.5084], ["O", 0.324, 0.3155, 0.8076], ["H", 0.9684, 0.0109, 0.192], ["H", 0.3318, 0.3157, 0.1845], ["H", 0.3249, 0.9757, 0.1811], ["H", 0.6275, 0.6562, 0.1854], ["H", 0.7725, 0.8663, 0.9268], ["H", 0.1051, 0.1955, 0.9276], ["H", 0.7847, 0.2009, 0.9275], ["H", 0.7796, 0.5284, 0.9275]]}, "structure_after_r2scan": {"lattice_angstrom": [[11.46, 0.0, 0.0], [-5.73, 9.924, 0.0], [0.0, 0.0, 28.63]], "sites_fractional": [["Mo", 0.1413, 0.5787, 0.0532], ["Se", 0.808, 0.2467, 0.9979], ["Se", 0.8067, 0.2442, 0.1115], ["Mo", 0.3077, 0.9118, 0.0512], ["Se", 0.9742, 0.5772, 0.9952], ["Se", 0.975, 0.5803, 0.1115], ["Mo", 0.1399, 0.077, 0.0515], ["Se", 0.8075, 0.7445, 0.9949], ["Se", 0.8083, 0.7451, 0.1109], ["Mo", 0.3071, 0.4109, 0.0517], ["Se", 0.9712, 0.0781, 0.9951], ["Se", 0.9748, 0.0776, 0.1104], ["Mo", 0.4728, 0.7446, 0.0519], ["Se", 0.1401, 0.4128, 0.9946], ["Se", 0.1433, 0.4124, 0.1112], ["Mo", 0.4745, 0.244, 0.0516], ["Se", 0.1398, 0.9106, 0.993], ["Se", 0.1414, 0.9126, 0.1099], ["Mo", 0.641, 0.5781, 0.0527], ["Se", 0.3085, 0.2441, 0.9931], ["Se", 0.3065, 0.2423, 0.1086], ["Mo", 0.8059, 0.9107, 0.0529], ["Se", 0.4747, 0.5781, 0.9937], ["Se", 0.4732, 0.5776, 0.1099], ["Mo", 0.639, 0.0765, 0.053], ["Se", 0.3064, 0.7439, 0.9934], ["Se", 0.3081, 0.7469, 0.1104], ["Mo", 0.8065, 0.4132, 0.0541], ["Se", 0.4755, 0.0783, 0.9929], ["Se", 0.4733, 0.078, 0.1098], ["Mo", 0.9748, 0.7455, 0.0525], ["Se", 0.6406, 0.4106, 0.9947], ["Se", 0.6377, 0.4111, 0.1114], ["Mo", 0.9757, 0.246, 0.0536], ["Se", 0.6384, 0.9115, 0.9943], ["Se", 0.6388, 0.9095, 0.1109], ["Sr", 0.2208, 0.1079, 0.5543], ["O", 0.5465, 0.1075, 0.4109], ["O", 0.4281, 0.5279, 0.3106], ["O", 0.4307, 0.8972, 0.3077], ["O", 0.2273, 0.4445, 0.4096], ["O", 0.8892, 0.4403, 0.4042], ["O", 0.0032, 0.9955, 0.8068], ["Sr", 0.9762, 0.3157, 0.346], ["Sr", 0.3335, 0.9976, 0.6542], ["O", 0.446, 0.5537, 0.6078], ["Sr", 0.1097, 0.5497, 0.4521], ["Sr", 0.1123, 0.2185, 0.7527], ["Sr", 0.5522, 0.4541, 0.2608], ["O", 0.5553, 0.7757, 0.7077], ["O", 0.4502, 0.2178, 0.3038], ["O", 0.3268, 0.9921, 0.8083], ["O", 0.1151, 0.2294, 0.8948], ["Sr", 0.6674, 0.9978, 0.6542], ["O", 0.6681, 0.9973, 0.5074], ["Sr", 0.7739, 0.2152, 0.452], ["Sr", 0.3322, 0.3272, 0.3605], ["O", 0.6658, 0.664, 0.8076], ["O", 0.9978, 0.9969, 0.5078], ["Sr", 0.333, 0.9991, 0.3597], ["Sr", 0.5438, 0.1025, 0.8666], ["O", 0.7899, 0.5604, 0.8947], ["Sr", 0.8933, 0.1094, 0.853], ["Sr", 0.3349, 0.665, 0.6546], ["Sr", 0.7742, 0.2167, 0.7552], ["O", 0.1383, 0.5668, 0.303], ["Sr", 0.8772, 0.7707, 0.851], ["O", 0.2255, 0.7767, 0.7078], ["Sr", 0.556, 0.1079, 0.5544], ["O", 0.0115, 0.3413, 0.8072], ["O", 0.1112, 0.5525, 0.6082], ["O", 0.8905, 0.1104, 0.708], ["O", 0.8897, 0.1097, 0.4055], ["O", 0.7632, 0.5618, 0.3097], ["Sr", 0.4433, 0.5526, 0.4566], ["Sr", 0.0008, 0.0025, 0.3539], ["O", 0.4429, 0.2256, 0.894], ["O", 0.5535, 0.4386, 0.4107], ["O", 0.5555, 0.4418, 0.708], ["Sr", 0.3391, 0.6649, 0.3552], ["O", 0.668, 0.3306, 0.5083], ["O", 0.2245, 0.4434, 0.708], ["Sr", 0.2257, 0.4329, 0.264], ["Sr", 0.0004, 0.9968, 0.6542], ["Sr", 0.1131, 0.556, 0.7533], ["O", 0.2259, 0.1111, 0.7082], ["O", 0.7867, 0.8905, 0.8949], ["Sr", 0.4451, 0.8862, 0.4548], ["O", 0.221, 0.1059, 0.4089], ["Sr", 0.6672, 0.3305, 0.6541], ["O", 0.8907, 0.7708, 0.4096], ["O", 0.556, 0.1096, 0.7085], ["Sr", 0.8893, 0.4406, 0.554], ["Sr", 0.1079, 0.8819, 0.4546], ["O", 0.131, 0.2305, 0.3092], ["O", 0.0191, 0.9713, 0.2069], ["Sr", 0.5626, 0.7977, 0.8566], ["O", 0.9988, 0.3293, 0.5073], ["O", 0.7781, 0.8867, 0.6082], ["O", 0.4459, 0.2202, 0.6079], ["O", 0.3301, 0.6591, 0.8112], ["O", 0.8895, 0.7751, 0.7075], ["Sr", 0.8645, 0.7831, 0.2583], ["O", 0.7776, 0.553, 0.6082], ["Sr", 0.0, 0.3311, 0.6547], ["O", 0.6728, 0.3411, 0.8046], ["Sr", 0.5624, 0.4306, 0.8565], ["Sr", 0.66, 0.6626, 0.3576], ["O", 0.7465, 0.2011, 0.3136], ["O", 0.2219, 0.7742, 0.4073], ["O", 0.3334, 0.3376, 0.2165], ["Sr", 0.2213, 0.4417, 0.5547], ["Sr", 0.2219, 0.7737, 0.5541], ["O", 0.4466, 0.8874, 0.608], ["Sr", 0.4493, 0.8919, 0.7547], ["Sr", 0.8886, 0.1086, 0.5542], ["Sr", 0.5561, 0.442, 0.5549], ["Sr", 0.9878, 0.655, 0.3513], ["Sr", 0.7776, 0.8876, 0.7534], ["Sr", 0.445, 0.2194, 0.4572], ["O", 0.4387, 0.8775, 0.8964], ["Sr", 0.7753, 0.5529, 0.7521], ["Sr", 0.6676, 0.3341, 0.3545], ["Sr", 0.3351, 0.3317, 0.6545], ["O", 0.1108, 0.8866, 0.6081], ["O", 0.0087, 0.6691, 0.8106], ["Sr", 0.8798, 0.4396, 0.8496], ["Sr", 0.6692, 0.9822, 0.3491], ["Sr", 0.1137, 0.8891, 0.7555], ["Sr", 0.5526, 0.103, 0.2629], ["O", 0.5526, 0.7741, 0.4085], ["O", 0.7778, 0.2191, 0.6082], ["O", 0.3407, 0.9956, 0.216], ["Sr", 0.7776, 0.5519, 0.4549], ["Sr", 0.1077, 0.2212, 0.4541], ["Sr", 0.2193, 0.1073, 0.2554], ["Sr", 0.8887, 0.7748, 0.5543], ["O", 0.9991, 0.6619, 0.5081], ["Sr", 0.6669, 0.6649, 0.6539], ["Sr", 0.5562, 0.7758, 0.5545], ["Sr", 0.0009, 0.6652, 0.6541], ["Sr", 0.2415, 0.7857, 0.8538], ["O", 0.1097, 0.8794, 0.3042], ["Sr", 0.4493, 0.5562, 0.7553], ["O", 0.7872, 0.8733, 0.3169], ["O", 0.6753, 0.639, 0.2072], ["Sr", 0.2371, 0.1264, 0.8565], ["O", 0.7857, 0.2251, 0.8893], ["O", 0.1108, 0.2193, 0.6083], ["Sr", 0.7791, 0.8862, 0.4538], ["O", 0.8901, 0.4431, 0.7082], ["O", 0.6701, 0.9946, 0.8044], ["Sr", 0.4478, 0.2194, 0.7556], ["Sr", 0.2189, 0.4348, 0.8498], ["Sr", 0.2278, 0.7856, 0.2625], ["O", 0.3337, 0.6639, 0.5086], ["O", 0.6678, 0.6649, 0.5082], ["O", 0.3323, 0.9958, 0.5092], ["O", 0.3321, 0.3307, 0.509], ["O", 0.3334, 0.3386, 0.8086], ["H", 0.9724, 0.0177, 0.1976], ["H", 0.342, 0.3358, 0.1832], ["H", 0.3221, 0.995, 0.1833], ["H", 0.6264, 0.6744, 0.1909], ["H", 0.7846, 0.8977, 0.9283], ["H", 0.1087, 0.22, 0.9282], ["H", 0.7914, 0.227, 0.9229], ["H", 0.7801, 0.5469, 0.9279]]}, "definitions": "The barrier for holes is the channel's valence edge less the insulator's, and that for electrons is the insulator's conduction edge less the channel's. By our own rule, the glass's valence edge passes over one filled level for every 20 anions, which in oxides usually puts it 0.2 to 0.7 eV under the highest, and with nitrogen can put it further. Its conduction edge passes over up to as many empty levels that are spread over fewer than ten atoms.", "notes_on_the_results": {"caveats": ["Half or more of this design's stacks partly crystallised, so its mean barriers aren't those of a wholly amorphous insulator."]}, "run_times": ["r²SCAN and HSE06 on the channel in our DFT code, 2 runs (3 to 12 atoms): 10 to 58 s each on 16 vCPUs (AMD EPYC).", "melt, quench and vibrations of the glass with PET-MAD, 6 runs (100 atoms): 852 to 1,405 s each on 4 vCPUs (AMD EPYC, Intel Xeon).", "r²SCAN relaxation of the glass in our DFT code, 6 runs (100 atoms): 129 to 1,080 s each on 16 vCPUs (AMD EPYC, Intel Xeon).", "levels of the glass in our DFT code, once with HSE06 and twice with dielectric-dependent PBE0, 6 runs (100 atoms): 289 to 394 s each on 16 vCPUs (AMD EPYC, Intel Xeon).", "melt and quench of the film with PET-MAD, 16 runs (132 atoms): 1,066 to 2,037 s each on 4 vCPUs (AMD EPYC, Intel Xeon).", "relaxation of the sheet on the film with PET-MAD and D3, 16 runs (168 atoms): 141 to 569 s each on 4 vCPUs (AMD EPYC, Intel Xeon).", "r²SCAN+rVV10 relaxation of the stack in our DFT code, 15 runs (168 atoms): 93 to 195 s each on 16 vCPUs (AMD EPYC, Intel Xeon).", "r²SCAN+rVV10 relaxation of the stack in our DFT code, with no result as it stopped with an error, 2 runs: 279 to 289 s each on 16 vCPUs (AMD EPYC, Intel Xeon)."]}